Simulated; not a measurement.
{"film": "amorphous In–Ga–Zn oxide (In:Ga:Zn = 10:1:1)", "defect": "one added H", "method": "Plane-wave PAW DFT in VASP 6.6.1, with the potentials In_d, Ga_d_GW, Zn, O and H, at 450 eV, in a periodic amorphous cell of about 72 metal atoms, made self-consistent at the one k-point (¼, ¼, ¼). Each run begins with a rough one in PBEsol, which in a charged cell gives a BRMIX warning, as it starts from neutral atoms. Every run is a single point at a structure that r²SCAN relaxed in our DFT code, in a cell that a learned potential had quenched. A defect's structure is a minimum from a search about one site. It needn't be the lowest there, nor its charge the stable one. The cell has one defect for about 100 O, and a uniform background cancels any charge. Its O are matched to the perfect film's by the least movement, which also names any vacant site, and a distance from the defect is from the nearest of that site and its H. r²SCAN and LAK are meta-GGAs, and HSE06 is a screened hybrid. A shift is a core electron's binding energy, as XPS sees it, less its element's mean in the perfect cell. An initial-state shift has no hole, and is that of the depth of r²SCAN's 1s level, for the metals too. A shift with the hole comes from the cost in total energy of taking an electron from one atom's O 1s, In 3d, Ga 2p or Zn 2p shell and out of the cell, while the valence electrons relax, without spin, and the atoms and the other core electrons are held. That cost less the 1s level's depth is set against its mean over eight O, or two atoms of that metal, drawn at random from the perfect cell, and the difference is added to the initial-state shift. A defect's cell is aligned with the perfect one on the levels of the half of the atoms that lie furthest from the defect. The atoms described are any hydroxyl's O, the nearest metal to any H on metal and, where electrons are trapped, the nearby metal or pair of metals whose spheres gain most s electrons in r²SCAN. Beside an H, those must also match the metals that hold the electrons in our DFT code. If that leaves no O or no metal, the most changed one is added, which is that within 4 Å whose 1s level the defect moves most, up or down. In, Ga and Zn count as bonded to O within 2.65, 2.35 and 2.5 Å, and to H within 2.45, 2.2 and 2.25, and H to O within 1.3.", "film's_making": "The film is modelled by 7 cubic, periodic and stoichiometric cells of 177 atoms, with no surface and no hydrogen of their own. A learned potential cooled each from a melt, at 30 K/ps from 1,900 to 700 K, at no pressure. Most compositions were cooled more slowly, but those like this one then tend to crystallise. 1 more of this film's cells was dropped for beginning to crystallise. r²SCAN relaxed the cells to zero pressure, though a cube keeps a shear stress of about 1 GPa, and aged them: it put a vacancy (neutral, and +2) or a proton at each O, or a hydride beside each metal atom, relaxed, undid that and relaxed again, and kept any form that was over 0.04 eV lower with no O–O or metal–metal bond. A wider search can still find lower ones. A sputtered or ALD film isn't made so, and its structure may differ.", "known_errors": "An initial-state shift can have the wrong sign beside a defect: in our first 450 or so defects, r²SCAN's hole added 0.4 to 1.0 eV at a hydroxyl, and took 0.3 to 1.0 eV from a metal with trapped electrons, 0.2 ± 0.1 from a hydride's metal and 0.1 ± 0.2 from an O beside a vacancy. Beside a charged defect that was alone, with no free carriers, the shifts would be roughly 0.2 eV higher for each positive charge and lower for each negative one, which can be 100% of them, and that isn't added. The few drawn atoms leave the zero of the shifts with a hole unsure by about 0.04 eV, or 8% of a shift of 0.5 eV. In five defects' cells, a cutoff of 600 eV or four k-points moved r²SCAN's shifts by at most 0.01 eV, or 2% of their mean size. Between gases, such shifts were within about 5% of those of PySCF with all electrons, though each metal had only two or three gases. No larger cell was tried, and no second code has repeated a film.", "lab_check": "Against hydroxyls' measured O 1s shifts in eight crystalline hydroxides and oxyhydroxides, r²SCAN's were 14% (0.16 eV) off on average, mostly too small, which passes our bar of 25%. LAK's and HSE06's were 12% off. In amorphous InGaZnO₄, ZnGa₂O₄ and ZnAl₂O₄, seven separations of O 1s from a metal's line, less the same in that metal's own oxide, were 92% (0.23 eV) off in r²SCAN, which misses that bar, though the sources themselves scatter by 0.1 to 0.3 eV. The shifts of metal–metal bonds in GaSe and InSe had the right sign and were 33% too small, but are too few for a test. No shift at a vacancy or a hydride was checked.", "series": "XPS shifts: added H atoms in amorphous In–Ga–Zn oxide (In:Ga:Zn = 10:1:1)", "cell": {"name": "cell 1, site 130", "atoms_with_no_defect": "In60 Ga6 Zn6 O105", "side_Å": 13.34, "film's_density_g/cm³": 6.57}, "charge": "−1", "hydrogen_is": "a hydroxyl", "atoms_within_4_Å_of_the_defect_or_described_below,_by_their_numbers_in_this_cell,_xyz_in_Å": "H 177: 0.00 0.00 0.00; O 107: 0.19 -0.46 -0.86; O 93: -0.52 0.70 1.63; In 19: -1.16 -2.24 -0.40; Zn 69: -0.02 0.62 -2.50; O 96: -2.53 -0.68 0.16; O 168: 2.00 1.73 0.55; In 23: 2.61 -0.16 -0.76; In 3: -1.80 2.03 0.52; O 175: 2.35 -1.33 1.05; O 94: -0.66 -2.27 1.73; Zn 67: 0.97 1.67 2.22; In 13: -1.96 -0.80 2.36; O 82: 1.91 1.21 -2.27; O 130: -0.56 3.23 -0.67; In 50: 1.47 3.02 -1.14; In 34: 1.13 -2.16 2.61; O 169: 0.50 -3.64 -0.80; O 154: -3.10 1.84 -1.19; In 16: -3.20 2.71 2.78", "about_this_form": ["In r²SCAN this form's highest filled level lies over the conduction edge or within 0.3 eV of it, so in a larger cell the band may take its electrons.", "Its H is bonded as at charge +1, and metals nearby trap the two further electrons. Except in Ga-rich films with no In, such forms nearly always lie over their site's form at +1 in HSE06, even with the Fermi level at the conduction edge."], "atoms": [{"line": "O 1s of atom 107", "is": "a hydroxyl's O", "neighbours_(and_how_many_O_each_metal_has)": "Zn at 1.97 Å (4 O), In at 2.28 Å (6 O), In at 2.45 Å (6 O); H at 0.992 Å", "from_the_defect_Å": 0.99, "in_the_perfect_film": "Zn at 1.93 Å (4 O), In at 2.17 Å (5 O), In at 2.25 Å (6 O), In at 2.32 Å (6 O)", "moved_from_there_Å": 0.28, "initial-state_shift_in_r²SCAN_eV": 0.8, "of_which_the_change_from_the_perfect_film_eV": 0.48, "shift_with_the_hole_eV": {"r²SCAN": 1.42, "LAK": 1.54, "HSE06": 1.38}}, {"line": "In 3d of atom 3", "is": "a metal with a share of the trapped electrons", "neighbours": "O at 2.10, 2.15 and 2.15 Å; nearest metal In at 2.74 Å", "from_the_defect_Å": 2.76, "in_the_perfect_film": "O at 2.07, 2.11, 2.15, 2.17 and 2.24 Å; nearest metal Zn at 2.96 Å", "moved_from_there_Å": 1.09, "s_electrons_gained_in_r²SCAN": 0.16, "initial-state_shift_in_r²SCAN_eV": 0.23, "of_which_the_change_from_the_perfect_film_eV": 0.09, "shift_with_the_hole_eV": {"r²SCAN": -0.36, "LAK": -0.41, "HSE06": -0.45}}, {"line": "In 3d of atom 16", "is": "a metal with a share of the trapped electrons", "neighbours": "O at 2.12, 2.16, 2.18, 2.25 and 2.48 Å; nearest metal In at 2.74 Å", "from_the_defect_Å": 5.03, "in_the_perfect_film": "O at 2.11, 2.14, 2.14, 2.25, 2.31 and 2.32 Å; nearest metal Ga at 3.20 Å", "moved_from_there_Å": 0.16, "s_electrons_gained_in_r²SCAN": 0.11, "initial-state_shift_in_r²SCAN_eV": -0.15, "of_which_the_change_from_the_perfect_film_eV": -0.17, "shift_with_the_hole_eV": {"r²SCAN": -0.64, "LAK": -0.71, "HSE06": -0.76}}], "other_atoms_within_4_Å": {"columns": "the atom (and its neighbours), its distance from the defect in Å, its initial-state shift in r²SCAN, and the change in that from the perfect film, in eV", "rows": ["O 93 (In2Zn, was In3Zn) 1.85 -0.24 -0.50", "In 19 (6 O) 2.56 -0.11 -0.08", "Zn 69 (4 O) 2.57 -0.02 0.15", "O 96 (In3, was In4) 2.63 -0.33 -0.45", "O 168 (In3Zn) 2.70 0.01 0.01", "In 23 (6 O) 2.72 0.20 0.10", "O 175 (In4) 2.90 -0.22 0.00", "O 94 (In3) 2.93 -0.38 -0.22", "Zn 67 (3 O, was 4 O) 2.94 0.56 0.30", "In 13 (6 O) 3.17 -0.58 -0.35", "O 82 (In3Zn) 3.20 0.32 -0.06", "O 130 (In3) 3.34 0.16 0.13", "In 50 (6 O, was 5 O) 3.55 0.41 0.03", "In 34 (5 O) 3.57 0.03 0.04", "O 169 (In4) 3.76 -0.04 -0.07", "O 154 (In4) 3.79 0.26 0.08"]}, "initial-state_shifts_in_r²SCAN_of_the_cell's_104_O_other_than_a_hydroxyl's": {"mean_change_from_the_perfect_film_of_the_9_within_4_Å_eV": -0.12, "greatest_eV": {"here": 0.8, "at_the_same_sites_in_the_perfect_film": 0.82}, "number_over_+0.8_eV": {"here": 1, "at_the_same_sites_in_the_perfect_film": 1}}, "rough_addition_to_the_shifts_beside_the_defect_if_it_were_alone,_with_no_background_or_free_carriers,_as_a_point_charge_in_the_film's_calculated_static_permittivity_eV": -0.18, "mean_seconds_for_one_hole_on_16_vCPUs,_with_the_last_two_starting_from_r²SCAN's_orbitals": {"the start in PBEsol": 259, "r²SCAN": 422, "LAK": 496, "HSE06": 2808}, "run_times": ["r²SCAN ground state, with core levels and field gradients, in VASP, 2 runs (177 to 178 atoms): 693 to 827 s each on 16 vCPUs (AMD EPYC).", "single points with a core hole in r²SCAN, then LAK, then HSE06, in VASP, 3 runs (178 atoms): 3,567 to 4,549 s each on 16 vCPUs (AMD EPYC, Intel Xeon).", "LAK ground state, with core levels and field gradients, in VASP (178 atoms): 867 s on 16 vCPUs (Intel Xeon).", "HSE06 ground state, with core levels and field gradients, in VASP (178 atoms): 3,890 s on 16 vCPUs (AMD EPYC)."]}